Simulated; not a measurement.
{"formula": "YRh4Ge6", "space_group": "I-42m", "property": "optical response and colour of a metal", "method": {"name": "r²SCAN", "program": "dft", "known_error": "In our tests on 21 metals, its reflectance near 633 nm missed the measured one by 4 percentage points in the median, but by 19 to 28 in copper, TiN and AuAl₂, and in an earlier test by 38 in VN."}, "notes": ["The spectrum is that of independent particles, without local fields or spin–orbit coupling. The free electrons' damping isn't calculated, but taken as 0.1 eV. The transitions between bands are smeared by 0.1 eV, and their lifetimes, which would smooth peaks and dips, are left out.", "A reflectance is a flat surface's at normal incidence, and the colour is that of its mirror reflection in daylight. They and ε are means over polarisations. The film is free-standing and has that mean ε, and the sunlight is AM1.5G. The sphere is far smaller than the wavelength, and a value for a range is a mean over photon energy.", "The lowest plasmon is taken as the first energy at which ε₁ rises through zero with an ε₂ under 2, or under 5 if that zero is sharp. The strongest peak of energy loss can lie far higher. Over 8 eV ε₁ often grazes zero, so the plasmon can be many eV wide, and another zero could have counted. Its energy hasn't been tested against measurement."], "structure": {"cell": {"a": 6.549, "c": 8.954}, "sites": [["Y", "2a", 0, 0, 0], ["Rh", "8i", 0.1828, 0.1828, 0.412], ["Ge", "4c", 0, 0.5, 0], ["Ge", "8i", 0.1709, 0.1709, 0.6946]], "relaxed_in": "r²SCAN", "starting_structure": "a calculated one from the Alexandria database"}, "values": {"unscreened_plasma_energy_of_free_electrons_eV": 2.96, "least_unscreened_plasma_energy_over_polarisations_eV": 1.36, "polarisation_of_plasmon_and_onset": "across c", "lowest_plasmon_eV": 18.14, "interband_onset_eV": null, "reflectance_percent": {"450 nm": 50, "550 nm": 50, "633 nm": 49, "650 nm": 48}, "permittivity_at_633_nm": {"ε1": 18, "ε2": 20}, "interband_ε2": {"0.5 eV": 35, "0.75 eV": 17, "1 eV": 16, "1.25 eV": 13, "1.5 eV": 10, "2 eV": 20, "3 eV": 19, "5 eV": 11}, "colour_CIELAB": {"L*": 76, "a*": -2, "b*": 1, "C*": 2}, "sunlight_absorbed_by_an_opaque_piece_percent": 52, "daylight_through_a_10_nm_film_percent": 19, "width_of_hyperbolic_range_eV": 0.0, "absorption_of_a_small_sphere_in_water_um2_per_um3": {"400 to 700 nm": 9.4, "700 to 1350 nm": 4.7}, "mean_interband_ε2_from_800_to_2500_nm": 16}, "ground_state": {"method": "r²SCAN", "program": "dft", "energy_above_hull_meV_per_atom": 33, "magnetic_order": "none"}, "notes_on_the_results": {"notes": ["The free electrons' plasma energy is 2.96 eV (3.5 across c and 1.4 along c). The plasmon is given for light polarised across c, where the crystal conducts best. That polarisation's ε₁ first rises through zero at 0.94 eV, but with an ε₂ of 16 that is too damped to count as a plasmon. The lowest zero that is sharp, or has little loss, is the plasmon at 18.14 eV.", "Up to 8 eV, the mean ε₂ of the transitions between bands has local peaks of 43 at 0.4 eV and 23 at 2.4 eV. For light polarised across c, the ε₂ of the transitions between bands is already over 1 at 0.3 eV, the lowest energy that is looked at, so no onset is given. A clear window, in which it stays under 1 just above the plasmon, is looked for only where the plasmon lies under 5 eV.", "Between 0.5 and 5 eV, a small sphere of it in water absorbs with its most prominent peak at 1.28 eV, where its cross-section for each volume is 5.8 μm² per μm³ and ε is 6.3 + 12i for the polarisation that absorbs most. By 5 eV that cross-section has risen further, to 46. The sphere's plasmon needs ε₁ near −3.5 and a small ε₂.", "From 0.3 eV, the lowest energy that is looked at, to 0.93 eV, ε₁ is negative for one polarisation and positive for another, and that is the widest of several such stretches. But to count as hyperbolic it has to be larger in size than ε₂ in both, and no such range is 0.05 eV wide. Within that stretch it comes nearest at 0.56 eV, where ε is −32 + 40i across c and 24 + 11i along c."]}, "run_times": {"this_property": ["r²SCAN single point with independent-particle optics (11 atoms, 7×7×7 k-mesh, 165 bands, k·p interpolation between the k-points): 1.9 min on 4 vCPUs (AMD EPYC)."]}}